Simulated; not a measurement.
{"formula": "BiRhS", "space_group": "P2_13", "property": "surface energy and band edges", "of": {"face": "(2 1 0)", "termination": "Rh, with Bi2S2 at 0.98 Å beneath it as cut"}, "method": {"name": "r²SCAN on a slab, with HSE06 for the band edges that are marked so", "program": "dft", "known_error": "In our tests on ten faces, ionisation energies were on average 0.4 eV off in HSE06 and 0.8 in r²SCAN, and up to 1.1 and 1.7 too low (MgO), and seven faces' affinities 0.3 and 0.4 eV off on average, and up to 0.9 and 1.2; the surface energy is untested."}, "notes": ["The band edges given are the crystal's own.", "The surface stress is rough: in our test on one face of a metal, it went from 0.8 to 1.9 N/m with the mesh and the thickness.", "The cut parts a slightly buckled plane of atoms, and a face that ends in the whole plane can have very different values.", "The cut breaks 7.0 Bi–Rh (2.68 Å), 4.7 Rh–S (2.47 Å) and 2.3 Bi–S (2.64 Å) bonds per nm², for the two new faces together.", "The slab is bare and stoichiometric. A learned potential (PET-OMat) chose its cut and starting positions, from which r²SCAN relaxed it, with its middle held. A reconstruction may have been missed.", "The remaining notes are on the crystal's structure and ground state.", "Without spin–orbit coupling, the gap in r²SCAN of a compound of Pb, Bi or Po can be far wider than the real one, as it is in PbTe and Bi₂Te₃.", "With spin–orbit coupling a gap in r²SCAN is usually too narrow, so it needn't be nearer the real one than the gap without."], "caution": "Some of these results are doubtful; see the notes after them.", "structure": {"cell": {"a": 6.183}, "sites": [["Bi", "4a", 0.3723, 0.3723, 0.3723], ["Rh", "4a", 0.0205, 0.0205, 0.0205], ["S", "4a", 0.6185, 0.6185, 0.6185]], "relaxed_in": "r²SCAN", "starting_structure": "a calculated one from the Materials Project", "slab": {"atoms": 72, "thickness_A": 16.6, "surface_cell": {"a": 6.18, "b": 13.83, "gamma": 90.0}}}, "values": {"surface_energy_J_per_m2": 0.99, "ionisation_energy_eV": 4.83, "electron_affinity_eV": 4.24, "ionisation_energy_hse06_eV": 5.02, "electron_affinity_hse06_eV": 4.08, "work_function_eV": 4.66, "gap_at_face_eV": 0.0, "tensile_surface_stress_averaged_over_directions_N_per_m": 0.4, "outer_atoms_move_out_from_slab_middle_A": {"Rh": -1.3}}, "ground_state": {"method": "r²SCAN", "program": "dft", "energy_above_hull_meV_per_atom": 0, "magnetic_order": "none"}, "notes_on_the_results": {"notes": ["Relaxing forms new Bi–Rh bonds of 2.61 Å in place of severed ones.", "It moves Rh atoms by up to 1.5 Å, so the values are of a face that has rearranged, and may no longer end as it was cut.", "The face has states of its own at the Fermi level. Moments or a larger reconstruction could open a gap and lower the energy.", "The band edges in HSE06 rest on its gap for the crystal, of 0.94 eV. In our tests on eight semiconductors of Ru or Ir, HSE06's gaps were 0.3 eV wider than measured on average, and r²SCAN's were the nearer in six.", "HSE06 was run on a mesh that is coarse for a slab with no gap, so its band edges are less sure.", "The values leave out spin–orbit coupling, which takes the crystal's gap from 0.59 to 0.45 eV, and can move both band edges."]}, "run_times": {"this_property": ["The learned potential PET-OMat, first guess at the structure, which DFT may not use (12 atoms): 9 s on 4 vCPUs (AMD EPYC).", "The learned potential PET-OMat, screening and relaxations of candidate slabs, 3 runs (at most 128 atoms): from 49 s (1 face) to 4.0 min (7 faces) on 16 vCPUs, summing to 5.8 min.", "r²SCAN relaxation in a fixed cell, 8 runs (cell with vacuum): from 23 s (24 atoms, 16 k-points, 5 steps) to 2.7 min (60 atoms, 30 k-points, 7 steps) on 16 vCPUs (AMD EPYC), summing to 9.4 min.", "r²SCAN single point, 10 runs: from 13 s (24 atoms, 25 k-points, cell with vacuum) to 2.5 min (72 atoms, 36 k-points, cell with vacuum) on 16 vCPUs (AMD EPYC), summing to 9.2 min.", "r²SCAN single point, 2 runs: 20 s (12 atoms, 150 k-points) and 22 s (24 atoms, 9 k-points, cell with vacuum) on 4 vCPUs (AMD EPYC).", "r²SCAN single point with band energies, 2 runs (cell with vacuum): 45 s (36 atoms, 25 k-points, bands at 16 k-points) and 3.5 min (72 atoms, 36 k-points, bands at 14 k-points) on 16 vCPUs (AMD EPYC).", "r²SCAN single point with band energies, 2 runs (12 atoms, bands at 1 k-point): 9 s (54 k-points) and 10 s (5×5×5 k-mesh) on 4 vCPUs (AMD EPYC).", "HSE06 single point with band energies (12 atoms, 54 k-points, bands at 4 k-points): 32 s on 16 vCPUs (AMD EPYC).", "HSE06 single point (12 atoms, 54 k-points): 32 s on 16 vCPUs (AMD EPYC).", "HSE06 single point, 3 runs (cell with vacuum): from 45 s (24 atoms, 9 k-points) to 6.1 min (48 atoms, 8 k-points) on 16 vCPUs (AMD EPYC), summing to 9.8 min.", "Together these used 11 vCPU-hours.", "These runs were for 3 cuts of its faces together."]}}